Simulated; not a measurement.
{"formula": "KZn(BH4)3", "space_group": "R3", "property": "elastic stiffness", "method": {"name": "r²SCAN, from the stresses under strains of about 1% with the atoms relaxed, at 0 K", "program": "dft", "known_error": "In our tests of r²SCAN on semiconductors and insulators without moments, the bulk modulus was typically 6% from the measured one (167 crystals), and the shear modulus 4%, mostly too high (57)."}, "notes": ["The constants are the independent ones, in Voigt's notation, with x along a and y in the plane of a and b.", "The first three moduli are a polycrystal's, as Hill's means of Reuss's and Voigt's bounds, and they give the sound speeds and the Debye temperature. The hydrostatic bulk modulus is a single crystal's, in the limit of zero pressure. The minimum conductivity is Cahill's estimate of what vibrations alone would carry in the same solid fully disordered, at high temperature, and isn't the crystal's.", "An elastically stable crystal can still have unstable vibrations.", "The remaining notes are on the crystal's structure and ground state.", "The gap in r²SCAN is typically 20 to 30% too narrow, by our tests."], "caution": "Some of these results are doubtful; see the notes after them.", "structure": {"cell": {"a": 7.549, "c": 11.835}, "sites": [["K", "3a", 0, 0, -0.0112], ["Zn", "3a", 0, 0, 0.4935], ["B", "9b", 0.0306, 0.3882, 0.1545], ["H", "9b", 0.047, 0.2242, 0.576], ["H", "9b", 0.1171, 0.4401, 0.8441], ["H", "9b", 0.1519, 0.4469, 0.0731], ["H", "9b", 0.1882, 0.4432, 0.4609]], "relaxed_in": "r²SCAN", "starting_structure": "a measured one from the Crystallography Open Database"}, "values": {"bulk_modulus_GPa": 7.7, "shear_modulus_GPa": 2.0, "young_modulus_GPa": 5.5, "poisson_ratio": 0.38, "elastically_stable": true, "elastic_constants_GPa": {"C11": 14.2, "C12": 5.7, "C13": 4.1, "C33": 13.7, "C44": 0.7, "C14": -1.0, "C15": -0.2}, "density_g_per_cm3": 1.27, "hydrostatic_bulk_modulus_GPa": 7.7, "bulk_modulus_bounds_GPa": [7.7, 7.7], "shear_modulus_bounds_GPa": [1.0, 3.0], "universal_anisotropy_index": 10, "bulk_over_shear_modulus": 3.86, "young_moduli_along_x_y_z_GPa": [8.4, 8.4, 12.0], "linear_compressibilities_along_x_y_z_per_TPa": [40.2, 40.2, 49.0], "longitudinal_sound_speed_km_per_s": 2.86, "transverse_sound_speed_km_per_s": 1.26, "mean_sound_speed_km_per_s": 1.42, "debye_temperature_K": 187, "minimum_lattice_thermal_conductivity_W_per_m_K": 0.59}, "ground_state": {"method": "r²SCAN", "program": "dft", "energy_above_hull_meV_per_atom": 16, "magnetic_order": "none"}, "notes_on_the_results": {"notes": ["The crystal is so anisotropic that its polycrystal's shear modulus, and what follows from that, is only a rough guide.", "The remaining notes are on the crystal's structure and ground state.", "Its volume ends 6% larger and its cell's c ends 8% longer than in the measured structure from which it began, which is beyond the usual error."]}, "run_times": {"this_property": ["r²SCAN relaxation in a fixed cell for the elastic constants, 5 runs (17 atoms, 108 k-points): from 5 s (1 step) to 22 s (6 steps) on 16 vCPUs (AMD EPYC), summing to 86 s."]}}